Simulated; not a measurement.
{"formula": "WO3", "space_group": "P2_1/c", "property": "core-level shift in X-ray photoemission", "of": {"line": "O 1s", "reference": "IrO₂, in space group 136"}, "method": {"name": "r²SCAN without spin–orbit coupling, with a core electron taken out of one atom in a supercell of 64 atoms, and the valence electrons relaxed (ΔSCF). Our own script subtracts the reference crystal's result", "program": "VASP 6.6.1, with our DFT code and pydefect 0.10.1 for a charged supercell's images", "known_error": "In our tests on 16 lines of oxides with a gap, 11 shifts were 0.4 to 1.5 eV above the measured ones, by 1.1 on average, and the others, which were Ti's and those of the narrow-gap Bi₂O₂Se, were up to 0.8 below them."}, "notes": ["The hole leaves the supercell charged. The screening part includes a correction of +0.41 eV for its periodic images, with the electrons' permittivity of 4.7 to 6.1 that our DFT code gives in r²SCAN.", "Counted from the valence band's top, as the known error's measurements of such crystals are too, a shift tells as much of that top as of the atom's charge. Counted from the Fermi level, as most spectra are, the line would lie higher by up to that top's real distance from the conduction band. The top is r²SCAN's, whose error differs between kinds of state, so a small shift between two crystals with unlike tops may be the functional's.", "The sites of O are numbered as the structure lists them, and a value without a site is the mean over its atoms.", "A positive shift is a higher binding energy than the reference's. The initial-state part is from the level's depth in the ground state, and the screening part is positive where the hole is screened less well than in the reference. Satellites, vibrations and surfaces are left out.", "The level's depth is from the crystal's own cell, and the screening part from two runs of the supercell with the same settings, with the hole and without. There the hole's atom is a species of its own, and the others may have softer PAW files.", "The reference was calculated at its measured structure.", "The remaining notes are on the crystal's structure and ground state.", "The gap in r²SCAN is typically 20 to 30% too narrow, by our tests."], "values": {"binding_energy_from_the_valence_band_top_eV": 528.17, "binding_energy_shift_eV": -1.83, "initial_state_part_eV": -2.98, "screening_part_eV": 1.15, "binding_energy_from_the_valence_band_top_by_site_eV": {"O1": 528.17, "O2": 528.25, "O3": 528.26, "O4": 528.08, "O5": 528.08, "O6": 528.21}, "binding_energy_shift_by_site_eV": {"O1": -1.83, "O2": -1.75, "O3": -1.74, "O4": -1.92, "O5": -1.92, "O6": -1.79}, "initial_state_part_by_site_eV": {"O1": -2.98, "O2": -2.88, "O3": -2.85, "O4": -3.11, "O5": -3.12, "O6": -2.93}, "screening_part_by_site_eV": {"O1": 1.15, "O2": 1.13, "O3": 1.11, "O4": 1.19, "O5": 1.2, "O6": 1.14}, "counted_from": "the valence band's top", "reference_counted_from": "the Fermi level"}, "structure": {"cell": {"a": 7.341, "b": 7.554, "c": 10.603, "beta": 133.12}, "sites": [["W", "4e", 0.0331, 0.0301, 0.2807], ["W", "4e", 0.4688, 0.5255, 0.7168], ["O", "4e", 0.0229, 0.2406, 0.7353], ["O", "4e", 0.2134, 0.0106, 0.9951], ["O", "4e", 0.2238, 0.0355, 0.5055], ["O", "4e", 0.2787, 0.5339, 0.2787], ["O", "4e", 0.2801, 0.5336, 0.7807], ["O", "4e", 0.5026, 0.7405, 0.2206]], "relaxed_in": "r²SCAN", "starting_structure": "a measured one from the Crystallography Open Database"}, "ground_state": {"method": "r²SCAN", "program": "our DFT code", "energy_above_hull_meV_per_atom": 0, "magnetic_order": "none"}, "run_times": {"this_property": ["Our DFT code, r²SCAN DFPT permittivity and Born charges with their ground state (32 atoms, 48 k-points, 48-point k-mesh for the density and further k-points of its own for the field's response): 2.6 min on 16 vCPUs (AMD EPYC).", "pydefect, image-charge correction: 3 s on 4 vCPUs (AMD EPYC).", "Its runs, timed or not, include those on its reference."]}}